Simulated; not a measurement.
{"series": "Capture at the levels of Sc_Ti in anatase TiO₂", "what_changes": "the charge", "about": "These values are gathered from the members' own records, and the series may have further members that aren't given here. A pair of members is compared in the methods that have both. The methods disagree on it if two put it in opposite orders, each by more than any stated margin, and it's otherwise too close to tell if one is within that margin. Signs are counted likewise. A percentage is null where the mean size is within the margin. Agreement between methods doesn't show that they're right.", "quantities": [{"quantity": "the level above the valence band, in eV", "methods_and_checks": ["DFT, in supercells of 120 to 224 sites, with the screened hybrid HSE06, r²SCAN with 1/ε∞ of exact exchange (DD-r²SCAN), the middle-range hybrid HISS and plain r²SCAN. Each has its own band edges and its own curves, along the line between the two charges' minima. A small v is a vacancy. HSE06's levels passed their lab check, missing 55 measured ones, mostly in Si, Ge and GaN, by 0.13 eV on average (10% of the gap), while HISS's and r²SCAN's failed it. HSE06's differences within a host missed by 0.14 eV, nearly their own mean size, its only three in oxides were about 0.4 eV too shallow, and no gate oxide or silicon nitride was checked."], "members": [{"member": "(+1/0)", "note": "Its own record has further notes. The search for starts, in HSE06 or r²SCAN, met a state well under its own lowest Sc_Ti(+1), at this charge or another, in which the host had rearranged further or another defect had formed. That state wasn't taken as a start. The search for starts, in HSE06 or r²SCAN, met a state well under its own lowest Sc_Ti(0), at this charge or another, in which the host had rearranged further or another defect had formed. That state wasn't taken as a start.", "HSE06": 0.69, "DD-r²SCAN": 0.89, "HISS": 1.26, "r²SCAN": 0.02}, {"member": "(0/-1)", "note": "Its own record has further notes. The search for starts, in HSE06 or r²SCAN, met a state well under its own lowest Sc_Ti(0), at this charge or another, in which the host had rearranged further or another defect had formed. That state wasn't taken as a start.", "HSE06": 0.79, "DD-r²SCAN": 0.99, "HISS": 1.37, "r²SCAN": 0.09}], "agreement": {"margin": 0.03, "all methods": {"on_each_member's_sign": {"disagree": 0}, "on_each_pair's_order": {"disagree": 0}}, "DD-r²SCAN against HSE06": {"on_each_member's_sign": {"agree": 2, "disagree": 0}, "on_each_pair's_order": {"disagree": 0}, "mean_difference": 0.2, "mean_absolute_difference_as_percent_of_the_mean_size": 27.0, "mean_absolute_difference_in_changes_between_members_as_percent_of_their_mean_size": 0.0}, "HISS against HSE06": {"on_each_member's_sign": {"agree": 2, "disagree": 0}, "on_each_pair's_order": {"disagree": 0}, "mean_difference": 0.575, "mean_absolute_difference_as_percent_of_the_mean_size": 77.7, "mean_absolute_difference_in_changes_between_members_as_percent_of_their_mean_size": 10.0}, "r²SCAN against HSE06": {"on_each_member's_sign": {"disagree": 0}, "on_each_pair's_order": {"disagree": 0}, "mean_difference": -0.685, "mean_absolute_difference_as_percent_of_the_mean_size": 92.6, "mean_absolute_difference_in_changes_between_members_as_percent_of_their_mean_size": 30.0}}}, {"quantity": "the mean of the two charges' relaxation energies, in eV", "methods_and_checks": ["DFT, in supercells of 120 to 224 sites, with the screened hybrid HSE06, r²SCAN with 1/ε∞ of exact exchange (DD-r²SCAN), the middle-range hybrid HISS and plain r²SCAN. Each has its own band edges and its own curves, along the line between the two charges' minima. A small v is a vacancy. These missed their lab check: 20 in HSE06, mostly in GaN, were too large by 0.17 eV on average (53% of their mean), as an offset and not a factor, though changes within a host were good to 28%."], "members": [{"member": "(+1/0)", "note": "Its own record has further notes. HSE06's, DD-r²SCAN's and r²SCAN's rest on an extended curve. In HSE06, DD-r²SCAN, HISS and r²SCAN Sc_Ti(0) changes its electronic state on the way to the conduction band, probably as its remaining hole hops to the carrier's atom.", "HSE06": 1.31, "DD-r²SCAN": 1.34, "HISS": 1.58, "r²SCAN": 0.84}, {"member": "(0/-1)", "note": "Its own record has further notes. HSE06's, DD-r²SCAN's and r²SCAN's rest on an extended curve.", "HSE06": 1.33, "DD-r²SCAN": 1.37, "HISS": 1.61}]}, {"quantity": "the classical barrier to capturing an electron, in eV, where the level is in the gap and the curves give one under 2.5", "methods_and_checks": ["DFT, in supercells of 120 to 224 sites, with the screened hybrid HSE06, r²SCAN with 1/ε∞ of exact exchange (DD-r²SCAN), the middle-range hybrid HISS and plain r²SCAN. Each has its own band edges and its own curves, along the line between the two charges' minima. A small v is a vacancy. These missed their lab check: half of 16 in HSE06 were 0.12 to 2.3 eV where the measured activation energy is under 0.09, so a high one doesn't show that the real capture is slow."], "members": [{"member": "(+1/0)", "note": "Its own record has further notes. HSE06's, DD-r²SCAN's and HISS's rest on an extended curve. In HSE06, DD-r²SCAN and HISS Sc_Ti(0) changes its electronic state on the way to the conduction band, probably as its remaining hole hops to the carrier's atom."}, {"member": "(0/-1)", "note": "Its own record has further notes."}]}, {"quantity": "the classical barrier to capturing a hole, in eV, where the level is in the gap and the curves give one under 2.5", "methods_and_checks": ["DFT, in supercells of 120 to 224 sites, with the screened hybrid HSE06, r²SCAN with 1/ε∞ of exact exchange (DD-r²SCAN), the middle-range hybrid HISS and plain r²SCAN. Each has its own band edges and its own curves, along the line between the two charges' minima. A small v is a vacancy. These missed their lab check: half of 16 in HSE06 were 0.12 to 2.3 eV where the measured activation energy is under 0.09, so a high one doesn't show that the real capture is slow."], "members": [{"member": "(+1/0)", "note": "Its own record has further notes. HSE06's, DD-r²SCAN's, HISS's and r²SCAN's rest on an extended curve.", "HSE06": 0.06, "DD-r²SCAN": 0.03, "HISS": 0.02}, {"member": "(0/-1)", "note": "Its own record has further notes. HSE06's, DD-r²SCAN's, HISS's and r²SCAN's rest on an extended curve.", "HSE06": 0.04, "DD-r²SCAN": 0.02, "HISS": 0.01}]}]}